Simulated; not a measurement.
{"property": "capture of carriers at a defect's level", "host": "4H-SiC", "formula": "SiC", "space_group": "P6_3mc", "defect": "P on a site of C next to an interstitial C", "symbol": "P_C–C_i", "level": "(0/-1)", "lies_on": "the quasi-cubic site of C", "series": ["Capture at the levels of P_C–C_i in 4H-SiC", "Capture at the (0/-1) level of P_C in 4H-SiC, alone and with a neighbouring defect", "Capture at the (0/-1) level of C_i in 4H-SiC, alone and with a neighbouring defect"], "method": "Every value is calculated by DFT, and not measured, in our plane-wave PAW DFT code. Each is under its method's name: the screened hybrid HSE06; DD-r²SCAN, which is r²SCAN with a share of 1/ε∞ = 0.151 of unscreened exact exchange; the middle-range hybrid HISS; or plain r²SCAN, whose gap is too narrow. The cell has 160 sites, on r²SCAN's lattice, with a shifted 2×2×2 k-mesh and smooth cutoffs centred on 390 eV (HSE06, DD-r²SCAN, HISS and r²SCAN). Each charge's start came from a search of many sites, shapes and spins in r²SCAN and HSE06, on an earlier build, or from further HSE06 relaxations that bettered it. HSE06 relaxed those starts. To find two states that a downhill path joins, one charge's structure is then given the other charge and relaxed. Each method relaxed both states at those spins, and followed each along the line through the minima, with closed shells kept unpolarised. Lower electronic states were searched for at both minima's structures, and not at the other points. The points take a looser SCF tolerance than the default, which moved a test's energy by under 0.2 meV. Where the carrier leaves its orbital on the defect, the difference of the two curves is extended as a straight line. Levels have Kumagai and Oba's correction (Phys. Rev. B 89, 195205), and count from that method's own band edges. The ions beyond the cell are added, as a second vibration that a point charge displaces, to the relaxation energies, Huang–Rhys factors, light, barriers and cross-sections. Cross-sections follow Alkauskas, Yan and Van de Walle (Phys. Rev. B 90, 075202), on each method's anharmonic curves. All take HSE06's electron–phonon coupling with the bands within 26 meV of the edge, uncorrected for the cell's charge, and a point charge's Sommerfeld factor at HSE06's harmonic mean mass. That analysis is by our own code. There is no spin–orbit coupling, dispersion term, vibrational entropy or narrowing of the gap by vibrations.", "lab_check": {"result": "This kind missed most of the marks that were set before it was compared with measurements. Only its levels passed. The figures are HSE06's, mostly for Si, Ge and GaN, and no gate oxide or silicon nitride was checked.", "levels": "Passed in HSE06 and DD-r²SCAN, and missed in the other two. 55 of 57 were found, and missed by 0.13 eV on average (10% of the gap), and by up to 0.67. DD-r²SCAN's missed by 0.13, HISS's by 0.18 and r²SCAN's by 0.28. Differences within a host missed by 0.14 eV, which is 90% of their mean size, though those over 0.2 eV had the right sign in 93% of pairs. The only three in oxides (Ga₂O₃ and ZnO) were all about 0.4 eV too shallow (34 to 71% of their depth). HSE06's gaps of GaN and AlN are 8% too narrow, and the other hybrids' 5 to 16% too wide. Oxides' gaps may be further off.", "relaxation_energies": "Missed. 20 were too large by 0.17 eV on average (53% of the measured mean), as an offset and not a factor, and the other hybrids' were larger still. In GaN about 0.07 eV of that comes from how the measured ones are defined. Changes within a host were good to 28%, and those over 0.1 eV had the right sign in 96% of pairs. Ten phonon energies were 37% too low, largely as they leave out the ions beyond the cell.", "light": "Missed. All 16 energies were too low, by 0.45 eV on average (17%; DD-r²SCAN's missed by 12% and HISS's by 11%) and by up to 1.3 in ZnO, though changes over 0.2 eV within a host all had the right sign. Ten widths in GaN were within 11% on average, but their order was unreliable.", "cross_sections": "Missed badly. 30 of 44 got a value. The 16 that release under three times their relaxation energy were off by a median factor of 10, and by up to 10⁵. The other 14 were off by a median factor of about 6,000, and by up to 10¹⁰ or more, nearly all too low, as were all 7 at attractive centres.", "barriers": "Missed. The cross-sections' own had a value for only 11, which missed by 0.02 eV on average, or as much as their size. Of the 16 classical barriers on the curves, 8 were under 0.1 eV, and the rest were 0.12 to 2.3 eV. So a high barrier or a small cross-section here doesn't show that the real capture is slow."}, "known_error": "A random sample, of 69 levels of 25 defects, was repeated in HSE06 in a cell about twice as large, at one k-point. In gaps over 2 eV the levels moved by 0.3% of the gap on average, the relaxation energies by 1.5% of their mean and the barriers by 5% of theirs. In narrower gaps those were 1.3%, 7% and 27%, the last mostly in a few cases. Cross-sections typically moved under twofold, but at worst by over 10⁵ (in Ge). By the later, fuller set of those repeats, about one in nine distances between the minima, and one in seven Huang–Rhys factors, moved by 10% or more. Searching 26 crossings in all coordinates changed their barriers by about 20% of their mean, and lowered 5 by over 0.1 eV. In a small cell, VASP's HSE06 repeated 172 sums of the two relaxation energies to 0.3% of their mean in the wider gaps, and to 0.5% in the narrower. In one more it ended in another electronic state, and was 55% higher. A barrier that rests on an extended curve is rough. Searching 61 defects again, with three times the random moves, found a lower state at 7 of their 183 stable charges (4%).", "definitions": "Q is the mass-weighted distance along the straight line from the higher charge's minimum (x = 0) to the lower's (x = 1). A charge's relaxation energy is its energy at the other's structure above its own minimum. Its phonon energy is from the cell's curvature along Q about that minimum, and its Huang–Rhys factor counts the phonons in its relaxation. A barrier on the curves is the least classical energy at which the two states meet, with the carrier at its band's edge. Tunnelling or a crossing off the line can make a real activation energy far lower, and a repulsive centre's field adds to it. Marcus's is (released − λ)²/4λ, for the mean relaxation energy λ, where the two are within twofold. A capture is inverted if it releases more than the final charge's relaxation energy. Light's energies are vertical ones, between the level and that band's edge. They're given where they lie in the gap and both charges keep the carrier on the defect, and don't show that it glows. A width is at half height, for a Gaussian. It takes one vibration along the line for all those in the cell, and so is narrower than they would give wherever soft and stiff ones both take part. A cross-section is for direct capture by many phonons alone, into one final structure, and is the coefficient over √(3kT/m), with the density-of-states mass. It leaves out capture through excited or hydrogen-like states, other vibrations, Auger capture and light, so a real one can be far larger. The carrier is taken to be in its band, though many oxides trap holes by themselves. A host's atom between the sites, with an empty site beside it, has sometimes just swung aside by about 1 Å, with its bonds whole. A small v is a vacancy.", "band_gap_eV": {"HSE06": 3.14, "DD-r²SCAN": 3.5, "HISS": 3.68, "r²SCAN": 2.61}, "level_above_valence_band_eV": {"HSE06": 2.31, "DD-r²SCAN": 2.49, "HISS": 2.71, "r²SCAN": 1.92}, "distance_between_the_minima_u½Å": {"HSE06": 1.01, "DD-r²SCAN": 1.11, "HISS": 1.12, "r²SCAN": 1.1}, "longest_move_of_an_atom_Å": {"HSE06": 0.12, "DD-r²SCAN": 0.15, "HISS": 0.14, "r²SCAN": 0.15}, "part_of_each_relaxation_energy_from_ions_beyond_the_cell_eV": 0.09, "states": [{"charge": 0, "net_spin_μB": 1, "structure_in_HSE06": "One P lies on a 4-fold site of C, with 4 Si at 2.15 to 2.30 Å. One C lies 0.90 Å from a 4-fold site of C, with 1 C at 1.40 Å and 4 Si at 1.72 to 2.24 Å. Those two atoms are 4.15 Å apart. Of the host's other atoms, these have drawn apart: Si–C from 1.89 to 2.89 Å.", "relaxation_energy_eV": {"HSE06": 0.45, "DD-r²SCAN": 0.49, "HISS": 0.54, "r²SCAN": 0.43}, "phonon_energy_meV": {"HSE06": 54, "DD-r²SCAN": 51, "HISS": 54, "r²SCAN": 47}, "Huang_Rhys_factor": {"HSE06": 7.5, "DD-r²SCAN": 8.6, "HISS": 9.1, "r²SCAN": 7.9}}, {"charge": -1, "net_spin_μB": 0, "structure_in_HSE06": "One P lies on a 4-fold site of C, with 4 Si at 2.15 to 2.33 Å. One C lies 0.90 Å from a 4-fold site of C, with 1 C at 1.45 Å and 3 Si at 1.70 to 2.02 Å. Those two atoms are 4.13 Å apart. Of the host's other atoms, these have drawn apart: Si–C from 1.89 to 2.89 Å.", "relaxation_energy_eV": {"HSE06": 0.39, "DD-r²SCAN": 0.42, "HISS": 0.46, "r²SCAN": 0.37}, "phonon_energy_meV": {"HSE06": 54, "DD-r²SCAN": 53, "HISS": 55, "r²SCAN": 51}, "Huang_Rhys_factor": {"HSE06": 6.4, "DD-r²SCAN": 7.0, "HISS": 7.4, "r²SCAN": 6.3}}], "electron_capture": {"reaction": "P_C–C_i(0) + e⁻ → P_C–C_i(-1)", "centre": "neutral", "energy_released_eV": {"HSE06": 0.83, "DD-r²SCAN": 1.01, "HISS": 0.97, "r²SCAN": 0.69}, "Marcus's_barrier_eV": {"HSE06": 0.1, "DD-r²SCAN": 0.17, "HISS": 0.11, "r²SCAN": 0.05}, "emitted_light_eV": {"HSE06": 0.44, "DD-r²SCAN": 0.59, "HISS": 0.52, "r²SCAN": 0.32}, "its_width_at_0_K_eV": {"DD-r²SCAN": 0.36, "HISS": 0.37}, "absorbed_light_that_frees_the_carrier_eV": {"HSE06": 1.28, "DD-r²SCAN": 1.5, "HISS": 1.51, "r²SCAN": 1.12}, "direct_multiphonon_cross_section_at_300_K_cm²": {"HSE06": 5.1e-16, "DD-r²SCAN": 8.5e-17, "HISS": 2.8e-16, "r²SCAN": 1.6e-15}, "its_range_among_the_hybrids_in_decades": 0.8, "in_HSE06": {"coupling_eV_per_u½Å": 0.056, "coupling_taken_at": "P_C–C_i(-1)", "Sommerfeld_factor_at_300_K": 1.0, "coefficient_at_300_K_cm³_per_s": 1e-08, "cross_section_cm²": {"150 K": 5.8e-16, "450 K": 5.7e-16}, "its_activation_energy_near_300_K_eV": 0.0}}, "hole_capture": {"reaction": "P_C–C_i(-1) + h⁺ → P_C–C_i(0)", "centre": "attractive", "energy_released_eV": {"HSE06": 2.31, "DD-r²SCAN": 2.49, "HISS": 2.71, "r²SCAN": 1.92}, "barrier_rests_on_an_extended_curve_in": "HSE06, DD-r²SCAN, HISS and r²SCAN", "barrier_on_the_curves_eV": {"DD-r²SCAN": "over 2.5", "HISS": "over 2.5"}, "Marcus's_barrier_eV": {"HSE06": 2.1, "DD-r²SCAN": 2.28, "HISS": 2.45, "r²SCAN": 1.43}, "emitted_light_eV": {"HSE06": 1.86, "DD-r²SCAN": 2.0, "HISS": 2.17, "r²SCAN": 1.49}, "its_width_at_0_K_eV": {"HSE06": 0.42, "DD-r²SCAN": 0.42, "HISS": 0.45, "r²SCAN": 0.39}, "absorbed_light_that_frees_the_carrier_eV": {"HSE06": 2.7, "DD-r²SCAN": 2.91, "HISS": 3.16, "r²SCAN": 2.29}, "doubts_on_the_cross_section": "In HSE06 the capture releases over three times its relaxation energy, where one vibration gives far too little, and other routes usually take over. An attractive centre often captures much faster through its hydrogen-like states.", "direct_multiphonon_cross_section_at_300_K_cm²": {"HSE06": "under 1e-24", "DD-r²SCAN": "under 1e-24", "HISS": "under 1e-24", "r²SCAN": 1.2e-22}, "in_HSE06": {"coupling_eV_per_u½Å": 0.012, "coupling_taken_at": "P_C–C_i(0)", "Sommerfeld_factor_at_300_K": 13.0}}, "agreement_between_methods": {"the_level_lies": {"in the gap's upper half": "HSE06, DD-r²SCAN, HISS and r²SCAN"}, "the_lower_barrier_on_the_curves_is": {"the electron's": "HSE06, DD-r²SCAN, HISS and r²SCAN"}, "the_electron's_capture_is": {"inverted": "HSE06, DD-r²SCAN, HISS and r²SCAN"}, "the_hole's_capture_is": {"inverted": "HSE06, DD-r²SCAN, HISS and r²SCAN"}, "range_of_λ_among_the_hybrids_as_percent_of_its_mean": 16}, "atoms_in_HSE06": {"orbital_that_takes_the_carrier": "By Löwdin's projections at x = 0.5 and one k-point, which can make like atoms differ, it has 43% on C1 (mostly p) and 12% on C2 (mostly p), and 5% on the half of the atoms that is furthest from the defect.", "bonds_and_near_distances_that_change_most_Å_from_0_to_-1": ["Si6–C1 2.237 → 2.024", "Si6–C4 1.853 → 1.912", "Si7–C2 1.873 → 1.818", "C2–C1 1.397 → 1.450", "Si2–C1 1.856 → 1.813", "C2–Si8 1.816 → 1.776"], "columns": "atom | place at x = 0, in Å from the defect's middle | move to x = 1, in Å | moments at x = 0 and 1, in μB | Bader charges likewise", "nearest_atoms": ["P1 | 0.21 0.12 2.06 | 0.00 0.00 -0.01 | 0.00 0.00 | -2.04 -2.04", "C1 | -0.21 -0.12 -2.06 | 0.09 -0.09 0.00 | 0.35 0.00 | -1.65 -2.07", "C2 | 0.65 0.38 -3.03 | 0.02 0.05 -0.05 | 0.11 0.00 | -2.03 -2.19", "Si1 | -1.70 -0.98 -2.05 | 0.06 0.01 -0.01 | 0.06 0.00 | 2.87 2.88", "Si2 | 0.12 0.07 -0.24 | 0.01 -0.01 -0.04 | 0.04 0.00 | 2.85 2.85", "Si3 | 0.22 -1.85 2.92 | 0.00 0.01 0.00 | 0.00 0.00 | 2.79 2.78", "Si4 | -1.49 1.11 2.93 | 0.01 0.00 0.00 | 0.00 0.00 | 2.79 2.78", "Si5 | 1.93 1.11 2.92 | 0.00 0.00 0.00 | 0.00 0.00 | 2.78 2.78", "Si6 | 1.93 -0.73 -2.23 | -0.11 0.00 0.01 | 0.05 0.00 | 2.87 2.90", "Si7 | 0.33 2.04 -2.23 | -0.01 -0.03 -0.03 | 0.05 0.00 | 2.87 2.89", "C3 | -1.55 -0.89 -0.16 | 0.01 0.00 0.00 | 0.01 0.00 | -2.83 -2.83", "Si8 | 0.30 0.17 -4.80 | 0.00 0.01 0.00 | 0.02 0.00 | 2.88 2.89", "C4 | 3.44 0.16 -2.84 | -0.02 -0.01 0.02 | 0.02 0.00 | -2.88 -2.87"]}, "curves_in_HSE06": {"columns": "x | Q in u½Å | the cell's energy in eV above its own minimum, of P_C–C_i(0) | of P_C–C_i(-1). Brackets mark a point that the curve leaves out, as one charge's electrons are changing their state there or before it, and a dash one that wasn't obtained.", "points": ["-2.73 | -2.74 | 2.595 | (3.739)", "-2.00 | -2.01 | 1.398 | 2.436", "-1.30 | -1.31 | 0.599 | 1.467", "-0.62 | -0.63 | 0.138 | 0.758", "0.00 | 0.00 | 0.000 | 0.304", "0.25 | 0.25 | 0.022 | 0.176", "0.50 | 0.50 | 0.090 | 0.081", "0.75 | 0.75 | 0.204 | 0.021", "1.00 | 1.01 | 0.366 | 0.000", "1.65 | 1.66 | 1.027 | 0.170", "2.19 | 2.20 | (1.866) | 0.649", "2.67 | 2.69 | (2.872) | 1.453", "3.12 | 3.14 | – | 2.662"]}, "host_crystal": {"primitive_cell_Å": ["3.0779 0.0000 0.0000", "-1.5390 2.6655 0.0000", "0.0000 0.0000 10.0772"], "supercell_matrix": [[0, 4, 0], [2, -1, -1], [-5, -2, 0]], "nearest_image_Å": 12.3, "means_over_directions_in_r²SCAN": {"optical_permittivity": 6.64, "static_permittivity": 10.0, "mean_longitudinal_optical_phonon_meV": 121}, "masses_of_one_band_and_valley_in_HSE06": {"electron": {"density_of_states": 0.35, "harmonic_mean": 0.34}, "hole": {"density_of_states": 1.6, "harmonic_mean": 0.68}}}, "notes_on_the_results": {"notes_with_values_in_HSE06_unless_they_name_another_method": ["At the charge 0 the two parts aren't bonded to each other, but lie on opposite sides of one Si.", "At the charge -1 the two parts aren't bonded to each other, but lie on opposite sides of one Si."]}, "run_times": ["HSE06 relaxation and search for lower electronic states in our DFT code, 3 runs (161 atoms): 20 to 23 s each on one H100.", "HSE06 in our DFT code: both charges' relaxations, the points of both curves, and the searches for lower electronic states (161 atoms): 163 s on one H100.", "HSE06 relaxation of the perfect supercell, and band edges in the primitive cell, in our DFT code (160 atoms): 12 s on one H200.", "HSE06 electron–phonon couplings with the band edges in our DFT code (161 atoms): 90 s on one H100.", "DD-r²SCAN in our DFT code: both charges' relaxations, the points of both curves, and the searches for lower electronic states (161 atoms): 199 s on one H100.", "DD-r²SCAN relaxation of the perfect supercell, and band edges in the primitive cell, in our DFT code (160 atoms): 15 s on one H100.", "HISS in our DFT code: both charges' relaxations, the points of both curves, and the searches for lower electronic states (161 atoms): 228 s on one H100.", "HISS relaxation of the perfect supercell, and band edges in the primitive cell, in our DFT code (160 atoms): 33 s on one H200.", "r²SCAN in our DFT code: both charges' relaxations, the points of both curves, and the searches for lower electronic states (161 atoms): 1,098 s on 32 vCPUs (AMD EPYC 9755).", "r²SCAN relaxation of the perfect supercell, and band edges in the primitive cell, in our DFT code (160 atoms): 17 s on 32 vCPUs (AMD EPYC)."]}